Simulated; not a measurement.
{"formula": "Sr5Ag2O8", "space_group": "I4/mmm", "property": "spin–orbit splittings at the band edges", "method": {"name": "r²SCAN with spin–orbit coupling", "program": "dft", "known_error": "In our tests on 11 semiconductors with no atom heavier than tellurium, r²SCAN's split-off energies were typically 5% under the measured ones (in Carrier and Wei, arXiv:cond-mat/0403409), while its gaps are usually too narrow, and its spin splittings have had only one test against measurement (Sakano et al., arXiv:1205.3005)."}, "notes": ["The bands, and so the gap, were made self-consistent with spin–orbit coupling, with no atom moved.", "The crystal has an inversion, which with time reversal keeps every level twofold, so no band's spins are split.", "Coordinates of k are in the reciprocal axes of the conventional cell.", "The remaining notes are on the crystal's structure and ground state.", "In our tests on oxides and fluorides of Cu or Ag that is beyond divalent, the gap in r²SCAN was typically 45 to 65% narrower than HSE06's, which may itself be too wide."], "structure": {"cell": {"a": 8.317, "c": 6.498}, "sites": [["Ag", "4d", 0, 0.5, 0.25], ["Sr", "2a", 0, 0, 0], ["Sr", "8h", 0.2772, 0.2772, 0], ["O", "16n", 0, 0.2573, 0.238]], "relaxed_in": "r²SCAN", "starting_structure": "a calculated one, made by putting other elements into a structure from the Materials Project or the Crystallography Open Database and relaxing it with the learned potential PET-OMat"}, "values": {"r²SCAN_gap_without_the_coupling_eV": 1.17, "r²SCAN_gap_with_the_coupling_eV": 1.15, "valence_top_at": "zone-boundary point k = (1, 0, 0)", "conduction_bottom_at": "zone-boundary point k = (1, 0, 0)", "valence_spin_splitting_meV": 0, "valence_spin_splitting_coefficient_α_eV_Å": 0, "conduction_spin_splitting_meV": 0, "conduction_spin_splitting_coefficient_α_eV_Å": 0}, "ground_state": {"method": "r²SCAN", "program": "dft", "energy_above_hull_meV_per_atom": 0, "magnetic_order": "none"}, "notes_on_the_results": {"notes": ["Without the coupling, neither edge is a threefold level that lies clear of the other bands, so no split-off energy is given."]}, "run_times": {"this_property": ["r²SCAN+SOC single point with band energies (15 atoms, 45 k-points, with a search for the band edges over many further k-points): 17 s on 16 vCPUs (AMD EPYC)."]}}